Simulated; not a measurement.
{"formula": "HfTiCu2", "space_group": "Pmmn", "property": "magnetic ground state among collinear orders", "method": {"name": "r²SCAN", "program": "dft", "known_error": "On metals with no moment on V to Ni or in an f shell in our tests, it told rightly whether a magnet has a net moment or is an antiferromagnet in 4 of 7, gave moments to 7 of 18 that have no magnetic order, and made weak magnets' moments several times too large. Its competing phases and elements may have used any of our builds. Put on one zero, their energies agreed within 0.13 meV per atom in nine of ten, but about one magnetic run in fifty ended in another state."}, "notes": ["The moments are spins alone, and a site's is that within a sphere whose radius is about 0.4 of its atom's shortest bond.", "The values with spin–orbit coupling rest on a further run, with no atom moved and the spins started along c. All the others leave it out.", "The polarisation is averaged over about 0.1 eV.", "r²SCAN can give a metal moments that are too large, or that the real one lacks, and can choose the wrong order."], "caution": "Some of these results are doubtful; see the notes after them.", "structure": {"origin_choice": 2, "cell": {"a": 4.413, "b": 6.008, "c": 4.681}, "sites": [["Hf", "2a", 0.25, 0.25, 0.2099], ["Ti", "2b", 0.25, 0.75, 0.2247], ["Cu", "4e", 0.25, 0.0044, 0.6859]], "relaxed_in": "r²SCAN", "starting_structure": "a calculated one from the Alexandria database"}, "values": {"magnetic_order": "ferromagnetic", "kind_of_order_is_decided_in_this_method": true, "net_moment_μB_per_formula_unit": 1.46, "magnetisation_T": 0.27, "site_moments_μB": {"Hf": 0.17, "Ti": 0.79, "Cu": 0.06}, "spin_polarisation_at_fermi_level_percent": 20, "with_spin_orbit": {"sizes_of_spin_moments_μB": {"Hf": 0.18, "Ti": 0.81}, "net_spin_moment_μB_per_formula_unit": 1.53}, "without_it_on_the_same_k_points": {"sizes_of_spin_moments_μB": {"Hf": 0.18, "Ti": 0.81}, "net_spin_moment_μB_per_formula_unit": 1.53}, "list_of_orders": [{"order": "parallel spins", "energy_meV_per_magnetic_atom": 0}, {"order": "spins opposed in half of the Ti–Ti pairs at 4.30 Å, half at 4.53 Å and none at 4.64 Å", "energy_meV_per_magnetic_atom": 17.5}, {"order": "spins opposed in 1/4 of the Ti–Ti pairs at 4.30 Å, 1/4 at 4.53 Å and half at 4.64 Å", "energy_meV_per_magnetic_atom": 23}, {"order": "spins opposed in half of the Ti–Ti pairs at 4.30 Å, half at 4.53 Å and all at 4.64 Å", "energy_meV_per_magnetic_atom": 36}, {"order": "spins opposed in all of the Ti–Ti pairs at 4.30 Å, none at 4.53 Å and all at 4.64 Å", "energy_meV_per_magnetic_atom": 39}]}, "ground_state": {"method": "r²SCAN", "program": "dft", "energy_above_hull_meV_per_atom": 55}, "notes_on_the_results": {"notes": ["By their coarse meshes of k-points, the list's energies can be several meV off.", "This is the lowest state found from 12 collinear starts. The list's distances and energies, per Ti, are from rougher runs with fewer k-points, on the structure relaxed from parallel spins. With the two compared states relaxed and with the full k-points, the best other state lies 5.7 meV per Ti higher. The best other state turns over less often than the simplest orders do, as with two layers up and two down, or unevenly, as with one spin in four. Against parallel spins, the lowest of the simplest lies at +29 meV per Ti with the full k-points. The list leaves out further states, from +40 up."]}}